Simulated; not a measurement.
{"formula": "NdRh2B2C", "space_group": "I4/mmm", "property": "optical response and colour of a metal", "method": {"name": "r²SCAN", "program": "our DFT code", "known_error": "In our tests on 21 metals, its reflectance near 633 nm missed the measured one by 4 percentage points in the median, but by 19 to 28 in copper, TiN and AuAl₂, and in an earlier test by 38 in VN."}, "notes": ["The spectrum is that of independent particles, without local fields or spin–orbit coupling. The free electrons' damping isn't calculated, but taken as 0.1 eV. The transitions between bands are smeared by 0.1 eV, and their lifetimes, which would smooth peaks and dips, are left out.", "A reflectance is a flat surface's at normal incidence, and the colour is that of its mirror reflection in daylight. They and ε are means over polarisations. The film is free-standing and has that mean ε, and the sunlight is AM1.5G. The sphere is far smaller than the wavelength, and a value for a range is a mean over photon energy. The dip is the lowest clear local minimum from 390 to 750 nm, and its place is only rough.", "The 4f electrons of Nd are held in the core, so every transition from or to them is missing.", "The lowest plasmon is taken as the first energy at which ε₁ rises through zero with an ε₂ under 2, or under 5 if that zero is sharp. The strongest peak of energy loss can lie far higher. Over 8 eV ε₁ often grazes zero, so the plasmon can be many eV wide, and another zero could have counted. Its energy hasn't been tested against measurement.", "The remaining notes are on the crystal's structure and ground state.", "Nd is calculated as trivalent, with its 4f electrons held in the core, so their moment and levels are left out. Its PAW file is pslibrary's, regenerated with an added f projector that was set by agreement with VASP."], "values": {"unscreened_plasma_energy_of_free_electrons_eV": 4.66, "least_unscreened_plasma_energy_over_polarisations_eV": 4.32, "polarisation_of_plasmon_and_onset": "across c", "lowest_plasmon_eV": 14.44, "interband_onset_eV": null, "reflectance_percent": {"450 nm": 52, "550 nm": 49, "633 nm": 48, "650 nm": 48}, "permittivity_at_633_nm": {"ε1": 4.1, "ε2": 17}, "dip_in_reflectance": {"wavelength_nm": 620, "reflectance_percent": 48}, "interband_ε2": {"0.5 eV": 26, "0.75 eV": 26, "1 eV": 22, "1.25 eV": 21, "1.5 eV": 18, "2 eV": 17, "3 eV": 15, "5 eV": 7.3}, "colour_CIELAB": {"L*": 75, "a*": 0, "b*": -3, "C*": 3}, "sunlight_absorbed_by_an_opaque_piece_percent": 46, "daylight_through_a_10_nm_film_percent": 25, "width_of_hyperbolic_range_eV": 0.0, "absorption_of_a_small_sphere_in_water_um2_per_um3": {"400 to 700 nm": 15, "700 to 1350 nm": 6.9}, "mean_interband_ε2_from_800_to_2500_nm": 22}, "structure": {"cell": {"a": 3.842, "c": 10.289}, "sites": [["Nd", "2a", 0, 0, 0], ["Rh", "4d", 0, 0.5, 0.25], ["B", "4e", 0, 0, 0.3543], ["C", "2b", 0, 0, 0.5]], "relaxed_in": "r²SCAN", "starting_structure": "a calculated one from the Materials Project"}, "ground_state": {"method": "r²SCAN", "program": "our DFT code", "energy_above_hull_meV_per_atom": 0, "magnetic_order_without_4f_moments": "none"}, "notes_on_the_results": {"notes": ["The free electrons' plasma energy is 4.66 eV (4.8 across c and 4.3 along c). The plasmon is given for light polarised across c, where the crystal conducts best. That polarisation's ε₁ first rises through zero at 1.44 eV, but with an ε₂ of 17 that is too damped to count as a plasmon. The lowest zero that is sharp, or has little loss, is the plasmon at 14.44 eV.", "For light polarised across c, the ε₂ of the transitions between bands is already over 1 at 0.3 eV, the lowest energy that is looked at, so no onset is given. A clear window, in which it stays under 1 just above the plasmon, is looked for only where the plasmon lies under 5 eV.", "At 633 nm, depending on the polarisation, it reflects 47% across c and 50% along c, a contrast of 3 points.", "The absorption of a small sphere of it in water has no strong, clear peak between 0.5 and 5 eV, but rises to 51 μm² per μm³ by 5 eV. The sphere's plasmon needs ε₁ near −3.5 and a small ε₂.", "From 3.23 eV to 4.97 eV, ε₁ is negative for one polarisation and positive for another, and that is the widest of several such stretches. But to count as hyperbolic it has to be larger in size than ε₂ in both, and no such range is 0.05 eV wide. Within that stretch it comes nearest at 4.30 eV, where ε is 3.3 + 6.4i across c and −3.0 + 5.9i along c."]}, "run_times": {"this_property": ["Our DFT code, r²SCAN single point with independent-particle optics (6 atoms, 864 k-points, 40 empty bands): 1.9 min on 4 vCPUs (AMD EPYC)."]}}